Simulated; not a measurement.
{"formula": "La4RhGa12", "space_group": "Im-3m", "property": "plasma frequency and Fermi velocity", "method": {"name": "r²SCAN", "program": "The DFT code and BoltzTraP2 26.3.1", "known_error": "In our tests on 28 metals, its plasma frequencies missed the measured ones by 13% in the median and were mostly too high, most of all in the magnets Fe and FeSn, at 1.7 and 2.6 times the measured."}, "notes": ["BoltzTraP2 interpolated the bands from 2856 irreducible k-points. The sums over the Fermi surface are at 300 K, without spin–orbit coupling. The plasma frequency is Drude's, unscreened. All electrons are taken to have one mean free path λ, which isn't calculated. Correlations that make electrons heavier are left out."], "values": {"plasma_frequency_eV": 3.72, "rms_fermi_velocity_1e5_m_per_s": 5.82, "resistivity_times_mean_free_path_1e-16_ohm_m2": 22.1}, "structure": {"cell": {"a": 8.876}, "sites": [["La", "8c", 0.25, 0.25, 0.25], ["Rh", "2a", 0, 0, 0], ["Ga", "12d", 0.25, 0, 0.5], ["Ga", "12e", 0.2921, 0, 0]], "relaxed_in": "r²SCAN", "starting_structure": "a calculated one from the Alexandria database"}, "ground_state": {"method": "r²SCAN", "program": "dft", "energy_above_hull_meV_per_atom": 97, "magnetic_order": "none"}, "notes_on_the_results": {"notes": ["On their own k-mesh, these sums have 0.32 states per eV and atom at the Fermi level."]}, "run_times": {"this_property": ["r²SCAN single point with band energies (17 atoms, 5×5×5 k-mesh, bands at 16 k-points): 19 s on 4 vCPUs (Intel Xeon).", "r²SCAN single point with band energies, 13 runs (17 atoms, 5×5×5 k-mesh): from 7 s (bands at 35 k-points) to 2.1 min (bands at 1,428 k-points) on 16 vCPUs, summing to 8.4 min.", "BoltzTraP2, band interpolation and Boltzmann transport, 7 runs (17 atoms, 6 bands): from 3 s (16 irreducible k-points) to 2.2 min (2,856 irreducible k-points) on 4 vCPUs (AMD EPYC), summing to 3.0 min.", "Together these used 2.5 vCPU-hours."]}}